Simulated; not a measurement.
{"formula": "MgGeSe3", "space_group": "P2_1/m", "property": "band gap", "method": {"name": "HSE06, without phonons or spin–orbit coupling, but for the values that name the coupling", "program": "dft", "known_error": "In our tests on 150 semiconductors to which it gave 1 to 4 eV, HSE06 missed the measured gap by 0.3 eV on average, and was up to about 1 eV too narrow in ionic ones."}, "structure": {"cell": {"a": 6.377, "b": 3.78, "c": 10.915, "beta": 99.06}, "sites": [["Mg", "2e", 0.0984, 0.25, 0.1711], ["Ge", "2e", 0.3198, 0.25, 0.7376], ["Se", "2e", 0.1869, 0.25, 0.9267], ["Se", "2e", 0.6673, 0.25, 0.7076], ["Se", "2e", 0.8654, 0.25, 0.3724]], "relaxed_in": "r²SCAN+rVV10", "starting_structure": "a calculated one from the Alexandria database"}, "values": {"band_gap_eV": 1.38, "gap_type": "direct", "valence_top_at": "Γ", "conduction_bottom_at": "Γ", "least_direct_gap_eV": 1.38, "band_gap_with_spin_orbit_eV": 1.37}, "ground_state": {"method": "r²SCAN+rVV10", "program": "dft", "energy_above_hull_meV_per_atom": 92, "band_gap_eV": 0.88, "magnetic_order": "none"}, "notes_on_the_results": {"notes": ["The gap with spin–orbit coupling is HSE06's, less the 0.01 eV that the coupling takes from the gap in r²SCAN on this structure."]}, "run_times": {"this_property": ["HSE06 single point with band energies (10 atoms, 70 k-points, bands at 7 k-points): 48 s on 16 vCPUs (AMD EPYC).", "r²SCAN single point, 2 runs (10 atoms): 8 s (36 k-points) and 15 s (150 k-points) on 4 vCPUs (AMD EPYC).", "r²SCAN single point with band energies (10 atoms, 80 k-points, bands at 153 k-points): 15 s on 16 vCPUs (AMD EPYC).", "r²SCAN single point with band energies, 3 runs (10 atoms, 80 k-points): from 13 s (bands at 11 k-points) to 14 s (bands at 17 k-points) on 4 vCPUs (AMD EPYC), summing to 40 s.", "r²SCAN+SOC single point with band energies (10 atoms, 60 k-points, with a search for the band edges over many further k-points): 14 s on 16 vCPUs (AMD EPYC).", "Together these used 25 vCPU-minutes.", "Of these, the runs added for a study of the band edges with spin–orbit coupling (methods run: r²SCAN, r²SCAN+SOC) used 12 vCPU-minutes.", "A calculation may also rest on runs that weren't added for it."]}}